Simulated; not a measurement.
{"formula": "CsB9H14", "space_group": "P-1", "property": "Seebeck coefficient against doping and temperature", "of": {"carriers": "holes"}, "method": {"name": "Boltzmann equation at a constant relaxation time, on r²SCAN's bands with spin–orbit coupling", "program": "The DFT code and BoltzTraP2 26.3.1", "known_error": "In our only tests with gaps over 1 eV in r²SCAN, on three oxides and TiCoSb, whose gaps reach 2.2 eV, it fell short of all 14 measured coefficients, typically by a third. Our checks add no k-points between the lines that a note describes, so a value can occasionally be off by several times what they show, above all where many bands cross near an edge, as in a supercell."}, "notes": ["Each mass is that of one parabolic band with as many holes and the same conductivity or Seebeck coefficient.", "The values without an axis are for grains of all orientations side by side. In so low a symmetry the axes are the conductivity's principal ones, which are found anew at each doping and temperature.", "While one sign of carrier conducts, the coefficient depends on how the relaxation time changes with energy, and not on its length. The second set of values has scattering in proportion to the density of states, which in doped crystals missed measurements by more, nearly always falling short, and sometimes had the wrong sign.", "The highest power factor is sought among the dopings of 10¹⁷ to 10²¹ per cm³ that give the coefficient the carriers' own sign, and leave the Fermi level within 0.5 eV of the gap.", "Doping only moves the Fermi level in the static crystal's bands, which is crude at 10²¹ per cm³. Phonon drag and polarons are left out, and whether the crystal can be so doped or so heated isn't calculated.", "The remaining notes are on the crystal's structure and ground state.", "The gap in r²SCAN is typically 20 to 30% too narrow, by our tests."], "caution": "Some of these results are doubtful; see the notes after them.", "structure": {"cell": {"a": 5.717, "b": 8.786, "c": 9.808, "alpha": 87.53, "beta": 83.55, "gamma": 81.73}, "sites": [["Cs", "2i", 0.0887, 0.2814, 0.2844], ["B", "2i", 0.1127, 0.1405, 0.7712], ["B", "2i", 0.1391, 0.3148, 0.8521], ["B", "2i", 0.177, 0.3044, 0.6691], ["B", "2i", 0.2571, 0.1292, 0.9183], ["B", "2i", 0.2838, 0.1142, 0.6148], ["B", "2i", 0.3508, 0.9951, 0.7698], ["B", "2i", 0.3819, 0.3851, 0.7531], ["B", "2i", 0.4062, 0.296, 0.9179], ["B", "2i", 0.4655, 0.2757, 0.5813], ["H", "2i", 0.0305, 0.6058, 0.0946], ["H", "2i", 0.0782, 0.9013, 0.2215], ["H", "2i", 0.1806, 0.0809, 1.0268], ["H", "2i", 0.0342, 0.3855, 0.6084], ["H", "2i", 0.199, 0.0683, 0.5213], ["H", "2i", 0.2959, 0.8679, 0.785], ["H", "2i", 0.3385, 0.7318, 0.3821], ["H", "2i", 0.4505, 0.3592, 0.0145], ["H", "2i", 0.4166, 0.5158, 0.7409], ["H", "2i", 0.4303, 0.688, 0.1827], ["H", "2i", 0.4604, 0.3369, 0.4699], ["H", "2i", 0.4401, 0.0028, 0.2321], ["H", "2i", 0.5081, 0.1192, 0.5806], ["H", "2i", 0.482, 0.1473, 0.9281]], "relaxed_in": "r²SCAN", "starting_structure": "a measured one from the Crystallography Open Database"}, "values": {"net_doping_per_cm3": [1e+18, 1e+19, 1e+20, 1e+21], "seebeck_coefficient_microvolt_per_K": {"300 K": [750, 552, 354, 154], "600 K": [776, 577, 378, 172], "900 K": [780, 582, 382, 176]}, "seebeck_coefficient_with_scattering_by_density_of_states_microvolt_per_K": {"300 K": [737, 539, 342, 152], "600 K": [782, 584, 385, 184], "900 K": [790, 591, 392, 187]}, "seebeck_coefficient_by_axis_microvolt_per_K": {"best conducting": {"300 K": [753, 554, 356, 154], "600 K": [774, 576, 376, 170], "900 K": [778, 580, 380, 173]}, "second": {"300 K": [762, 563, 365, 169], "600 K": [788, 590, 391, 186], "900 K": [791, 592, 393, 186]}, "third": {"300 K": [688, 489, 291, 99], "600 K": [744, 546, 347, 147], "900 K": [762, 564, 365, 161]}}, "conductivity_over_relaxation_time_1e18_per_ohm_m_s": {"300 K": [0.0026, 0.026, 0.26, 2.3], "600 K": [0.0018, 0.018, 0.18, 1.6], "900 K": [0.0014, 0.014, 0.14, 1.2]}, "conductivity_over_relaxation_time_by_axis_1e18_per_ohm_m_s": {"best conducting": {"300 K": [0.0058, 0.058, 0.58, 5.3], "600 K": [0.0041, 0.041, 0.41, 3.7], "900 K": [0.0031, 0.031, 0.3, 2.7]}, "second": {"300 K": [0.0014, 0.014, 0.14, 1.4], "600 K": [0.0011, 0.011, 0.11, 1.1], "900 K": [0.0009, 0.0089, 0.089, 0.83]}, "third": {"300 K": [0.00051, 0.0051, 0.048, 0.32], "600 K": [0.00024, 0.0024, 0.024, 0.19], "900 K": [0.00016, 0.0016, 0.016, 0.14]}}, "fermi_level_below_the_valence_band_top_eV": {"300 K": [-0.18, -0.12, -0.05, 0.01], "600 K": [-0.39, -0.27, -0.15, -0.02], "900 K": [-0.62, -0.44, -0.26, -0.07]}, "conductivity_mass_in_electron_masses": {"300 K": [11, 11, 11, 12], "600 K": [15, 15, 16, 17], "900 K": [21, 21, 21, 23]}, "seebeck_mass_in_electron_masses": {"300 K": [7.3, 7.3, 7.2, 6.4], "600 K": [4.4, 4.4, 4.4, 3.8], "900 K": [3.1, 3.1, 3.0, 2.6]}, "highest_power_factor_over_relaxation_time_1e10_W_per_m_K2_s": {"300 K": 5.8, "600 K": 5.0, "900 K": 3.9}, "doping_at_that_power_factor_per_cm3": {"300 K": 7e+20, "600 K": 8e+20, "900 K": 7e+20}, "seebeck_coefficient_at_that_power_factor_microvolt_per_K": {"300 K": 188, "600 K": 198, "900 K": 204}, "gap_of_these_bands_eV": 4.06}, "ground_state": {"method": "r²SCAN", "program": "dft", "energy_above_hull_meV_per_atom": 71, "magnetic_order": "none"}, "notes_on_the_results": {"notes": ["The holes are so heavy that they may hop rather than move in bands, which the calculation assumes.", "The bands have a gap of 4.06 eV, against a gap of 4.06 eV without spin–orbit coupling.", "Within 0.3 eV of their top, the valence bands have maxima at the zone-boundary point k = (0.5, 0, 0.5) (one valley) and at the zone-boundary point k = (0.5, 0, 0.5) (one valley, 0.04 eV lower). Here k is in the reciprocal axes of the conventional cell. Valleys with a barrier of under 15 meV between them count as one. Where two bands cross, the interpolation can make the crossing look like a valley.", "The sums count the calculated bands' states within 1.2 eV of the band edges, with BoltzTraP2's limit on the Fermi function's argument (fd._FD_XMAX) set to 60. For the second set, our script finds the mean squared velocity at each energy in bins of 0.005 meV, on up to eight randomly shifted k-meshes.", "BoltzTraP2 interpolated the bands from 788 k-points that symmetry leaves distinct, and misses further points near the edges by about 1 meV. The crystal's lattice planes lie up to 9.7 Å apart, so each k-point near a band edge was put on a line of 16 across the zone, at right angles to those planes. As a check, the sums were repeated with lines of half as many, and with a Fourier series that is smoother from one line to the next, each time with other random shifts. That changes the given tables of Seebeck coefficients and conductivities by 2% or less, with a coefficient's size taken as at least 86 μV/K and at most 500."]}, "run_times": {"this_property": ["r²SCAN+SOC single point with band energies, 2 runs (48 atoms, 24 k-points): 38 s (bands at 43 k-points) and 66 s (bands at 132 k-points) on 16 vCPUs (AMD EPYC).", "r²SCAN+SOC single point with band energies, 3 runs (48 atoms, 24 k-points): from 96 s to 4.5 min (both of those: bands at 218 k-points) on 16 vCPUs (Intel Xeon), summing to 10 min.", "BoltzTraP2, band interpolation and Boltzmann transport, 3 runs (48 atoms, 5 bands): from 7 s (396 irreducible k-points) to 13 s (788 irreducible k-points) on 4 vCPUs (Intel Xeon), summing to 28 s.", "BoltzTraP2, band interpolation and search for valleys (48 atoms, 5 bands, 139 irreducible k-points): 2 s on 4 vCPUs (Intel Xeon).", "Together these used 3.3 vCPU-hours."]}}